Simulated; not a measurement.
{"formula": "LaRhO3", "space_group": "Pnma", "property": "lattice thermal conductivity", "of": {"temperature_K": 600}, "method": {"name": "the phonons' Boltzmann equation with three-phonon, four-phonon and isotope scattering, and wave-like tunnelling between branches, on forces from r²SCAN", "program": "The DFT code, phono3py 4.13 and FourPhonon 1.3, with our own scripts for the force constants", "known_error": "In our test of r²SCAN near 300 K on 7 crystals with such strongly damped phonons, it was typically a factor of 1.4 from the measured value, and mostly too low."}, "notes": ["The conductivity is a mean over directions, for the perfect lattice as it is at 0 K, whether or not that survives to this temperature.", "The force constants were fitted to the forces in 70 randomly displaced supercells, with Born charges found by perturbation theory with r²SCAN.", "The strongest bonds set the cubic forces' share, which says little of a loosely held atom.", "The carriers' medians are weighted by the heat that each mode carries, and that of the free path needn't be the product of the other two. These medians follow whichever modes still carry the heat, so more scattering can raise them.", "Branches are counted from the lowest at each wavevector.", "The phonons' mesh has 315 wavevectors, and a listed mode's share of the heat is that of all its equivalent wavevectors together. The modes nearest Γ also stand for the longer waves that the mesh misses, so their shares, and those of the lowest frequencies, depend on the mesh.", "Tunnelling between branches is in the conductivity, and is left out of the shares of the heat and of the medians.", "The grains' walls are taken to scatter every phonon. The values by axis within one grain have the bulk crystal's tunnelling.", "Wavevectors q are in the reciprocal axes of the conventional cell."], "caution": "Some of these results are doubtful; see the notes after them.", "structure": {"cell": {"a": 5.751, "b": 7.904, "c": 5.516}, "sites": [["La", "4c", 0.0616, 0.25, 0.4843], ["Rh", "4a", 0, 0, 0], ["O", "4c", 0.4759, 0.25, 0.5966], ["O", "8d", 0.2004, 0.5493, 0.6951]], "relaxed_in": "r²SCAN", "starting_structure": "a measured one from the Crystallography Open Database"}, "values": {"conductivity_W_per_m_K": 3.1, "conductivity_by_axis_W_per_m_K": {"a": 3.1, "b": 3.0, "c": 3.1}, "isotopically_pure_conductivity_W_per_m_K": 3.1, "conductivity_in_100_nm_grains_W_per_m_K": 2.6, "conductivity_by_axis_within_one_100_nm_grain_W_per_m_K": {"a": 2.7, "b": 2.5, "c": 2.6}, "frequency_below_which_heat_is_carried_in_100_nm_grains_cm-1": {"50%": 75, "90%": 236}, "percent_of_heat_by_the_lowest_three_branches_in_100_nm_grains": 55, "lattice_thermal_diffusivity_mm2_per_s": 0.98, "isochoric_heat_capacity_MJ_per_m3_K": 3.11, "heat_carriers": {"median_free_path_nm": 11, "median_speed_km_per_s": 2.7, "median_lifetime_ps": 4.1, "percent_of_heat_capacity_that_carries_half_the_heat": 0.94}, "frequency_below_which_heat_is_carried_cm-1": {"50%": 66, "90%": 211}, "percent_of_heat_by_frequency_cm-1": {"0 to 50": 32, "50 to 100": 36, "100 to 150": 7, "150 to 200": 14, "200 to 250": 4, "250 to 300": 1, "300 to 350": 1, "350 to 400": 0, "400 to 450": 2, "over 450": 4}, "percent_of_heat_by_branch": {"1": 20, "2": 19, "3": 24, "4": 2, "5": 2, "6": 3, "7 to 60": 30}, "modes_that_carry_the_most_heat": [{"branch": 3, "at": "q = (0, 0, 1/9)", "equivalent_wavevectors": 2, "frequency_cm-1": 38, "speed_km_per_s": 5.5, "lifetime_ps": 25, "percent_of_heat": 4.6}, {"branch": 3, "at": "q = (1/7, 0, 1/9)", "equivalent_wavevectors": 4, "frequency_cm-1": 66, "speed_km_per_s": 5.6, "lifetime_ps": 8.2, "percent_of_heat": 3.4}, {"branch": 3, "at": "q = (1/7, 1/5, 0)", "equivalent_wavevectors": 4, "frequency_cm-1": 69, "speed_km_per_s": 5.5, "lifetime_ps": 7.5, "percent_of_heat": 3.1}, {"branch": 3, "at": "q = (0, 1/5, 0)", "equivalent_wavevectors": 2, "frequency_cm-1": 55, "speed_km_per_s": 6.3, "lifetime_ps": 9.3, "percent_of_heat": 3.1}, {"branch": 3, "at": "q = (1/7, 1/5, 1/9)", "equivalent_wavevectors": 8, "frequency_cm-1": 80, "speed_km_per_s": 5.0, "lifetime_ps": 4.1, "percent_of_heat": 2.4}, {"branch": 3, "at": "q = (0, 1/5, 1/9)", "equivalent_wavevectors": 4, "frequency_cm-1": 63, "speed_km_per_s": 5.6, "lifetime_ps": 5.6, "percent_of_heat": 2.3}, {"branch": 3, "at": "q = (1/7, 0, 0)", "equivalent_wavevectors": 2, "frequency_cm-1": 44, "speed_km_per_s": 5.0, "lifetime_ps": 10.0, "percent_of_heat": 2.1}, {"branch": 1, "at": "q = (0, 1/5, 1/9)", "equivalent_wavevectors": 4, "frequency_cm-1": 34, "speed_km_per_s": 3.0, "lifetime_ps": 16, "percent_of_heat": 1.9}], "heat_capacity_weighted_anharmonic_linewidth_percent_of_frequency": 4.9, "cubic_forces_at_classical_thermal_displacements_percent_of_harmonic": 24, "four_phonon_percent_of_heat_carrying_phonons_scattering": 13, "tunnelling_percent_of_conductivity": 16}, "ground_state": {"method": "r²SCAN", "program": "dft", "energy_above_hull_meV_per_atom": 0, "magnetic_order": "none"}, "notes_on_the_results": {"notes": ["The conductivity would be 14% higher without four-phonon scattering, and unchanged in the relaxation-time approximation.", "Our own correction for the longest sound waves, which phono3py's mesh samples poorly, gives 12% of the conductivity.", "Tunnelling isn't calculated again for the mean values without four-phonon scattering, with one isotope of each element and in grains, but is held at 0.49 W/(m K).", "By the fitted force constants, the lowest optical mode at Γ is 81 cm⁻¹, with 79% of its kinetic energy on La and 13% on Rh; and the lowest mode of the waves that double the cell, at q = (0, 1/2, 0), is 54 cm⁻¹, moving the atoms mostly along c, with 55% of its kinetic energy on La, 30% on Rh and 15% on O.", "At 600 K its phonons are strongly damped. Heat then also shifts their frequencies, which is left out, and can change the value by a third or more.", "A separate calculation of its harmonic spectrum, by frozen waves, found no imaginary mode at its own wavevectors.", "The remaining notes are on the crystal's structure and ground state.", "Learned potentials relaxed some other structures of this formula and put them higher, and DFT didn't calculate them, so one may still be lower.", "In our tests on compounds of Rh, Ir, Pd, Pt or Au with oxygen or a halogen, so narrow a gap in r²SCAN was typically 45 to 65% narrower than HSE06's, which may itself be too wide."]}, "run_times": {"this_property": ["Drawing of randomly displaced supercells: 5 s on 4 vCPUs (AMD EPYC).", "r²SCAN single point, 74 runs: from 11 s (60 atoms, 6 k-points) to 50 s (100 atoms, 12 k-points) on 16 vCPUs (AMD EPYC), summing to 29 min.", "r²SCAN DFPT permittivity and Born charges with their ground state (20 atoms, 96 k-points, further k-points of its own for the field's response): 54 s on 16 vCPUs (AMD EPYC).", "phono3py and FourPhonon, phonon Boltzmann transport with three-phonon scattering and randomly sampled four-phonon processes, after a fit of force constants to given forces (20 atoms, 315 three-phonon q-points): 4.5 min on 16 vCPUs (Intel Xeon).", "Together these used 9.1 vCPU-hours."]}}